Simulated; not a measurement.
{"material": "amorphous Ti₆₄Si₃₆ oxide", "family": "optical oxide films and glasses", "design": {"base": "Ti", "second": "Si", "second_percent": 36, "third": null, "third_percent": 0, "fourth": null, "fourth_percent": 0}, "nominal_atomic_percent": {"O": 66.67, "Si": 12.0, "Ti": 21.33}, "method": "One cell of this glass, which learned potentials quenched from the melt and DFT then relaxed. One cell's values scatter about the glass's. Springs kept the hot anions from pairing. So fast a quench leaves more disorder than a real glass has, and the composition may really crystallise or unmix. VASP then calculated the cells in r²SCAN+rVV10 at one k-point, without spin. A cell counts as relaxed if no force is over 0.15 eV/Å. A learned potential proposes how the ions follow a strain or a field, and directions in which it slides are pinned. That can leave one cell's modulus a fifth too high. The moduli are Voigt's averages, an upper bound. Neighbours are counted within 1.32 times the cation's usual distance to its three nearest anions, and their means are over the cations. The mean bond length averages each kind of bond's median. The formation energy is from the elements' crystals and molecules, whose runs had their own cutoff and k-meshes, with no correction. The electrons' responses are plain r²SCAN's. The spectrum is of independent electrons on a finer mesh, with the empty bands raised by HSE06's shift. Tauc's line is fitted where α is 30,000 to 200,000 per cm, and no gap is given where it ends well below the cells' lowest transitions. The index is at 633 nm, from ε∞ in a finite field, with that spectrum's dispersion.", "check_against_measurements": {"summary": "Against measurements on dense films and bulk glasses of oxides and oxynitrides, this method's mean error, and its root-mean-square error in a change, were: density 1% low and 5% (45 cases); Young's modulus 18% low and 21% (29 cases); index 1% high and 3% (34 cases); dielectric constant κ 3% low and 37% (76 cases); Tauc gap 13% low and 23% (31 cases, and 1 with no value). Over amorphous materials of all sorts, they were 1% high and 2% for 50 bond lengths, and 1% high and 13% for 53 coordination numbers. No formation energy or thermal conductivity was compared.", "properties": {"density": {"bar": "met", "least_change_taken_as_resolved": "12%"}, "Young's modulus": {"bar": "missed, with an error in a change of 21% (23% among films), against a bar of 11% and 64% for predicting no change", "least_change_taken_as_resolved": "26%"}, "refractive index": {"bar": "missed, with an error in a change of 4.1% among films, against a bar of 3.5% and 19% for predicting no change", "least_change_taken_as_resolved": "7%"}, "dielectric constant κ": {"bar": "missed, with an error in a change of 37% (45% among films), against a bar of 15% and 90% for predicting no change", "least_change_taken_as_resolved": "57%"}, "Tauc gap": {"bar": "missed, with an error in a change of 23%, against a bar of 9% and 39% for predicting no change", "least_change_taken_as_resolved": "26%"}, "mean bond length": {"bar": "missed, with an error in a change of 2.7% among films, against a bar of 2% and 22% for predicting no change", "least_change_taken_as_resolved": "4%"}, "mean coordination number": {"bar": "missed, with an error in a change of 13% (15% among films), against a bar of 10% and 69% for predicting no change", "least_change_taken_as_resolved": "17%"}}}, "atoms_in_the_cell": {"O": 66, "Si": 12, "Ti": 21}, "density_g_per_cm3": 3.222, "youngs_modulus_gpa": 96.794, "mean_coordination": 4.848, "mean_bond_length_angstrom": 1.827, "formation_energy_ev_per_atom": -3.159, "static_dielectric_constant": 15.232, "refractive_index": 2.017, "tauc_gap_ev": 4.143, "bulk_modulus_gpa": 67.549, "shear_modulus_gpa": 38.374, "electronic_dielectric_constant": 3.88, "hse06_gap_between_levels_at_gamma_ev": 4.146, "failures": [], "structure_from_the_learned_potential": {"cubic_cell_side_angstrom": 10.726, "positions_angstrom": {"O": [[5.283, 2.401, 0.993], [7.172, 3.611, 4.438], [5.834, 0.574, 9.334], [8.481, 1.228, 6.852], [6.184, 2.096, 6.072], [2.931, 1.523, 10.251], [0.691, 8.729, 1.401], [0.906, 5.074, 5.728], [5.001, 10.51, 7.195], [0.932, 6.535, 7.844], [9.546, 8.098, 3.399], [2.815, 5.74, 1.634], [1.706, 4.052, 8.09], [3.336, 8.318, 1.23], [1.29, 0.834, 7.534], [7.92, 10.161, 2.939], [2.809, 2.559, 1.998], [9.503, 4.802, 9.273], [5.229, 6.185, 0.697], [7.257, 4.84, 1.855], [5.501, 6.628, 5.726], [4.95, 2.161, 3.669], [8.039, 3.159, 10.387], [6.925, 7.925, 1.754], [7.255, 9.292, 7.55], [4.043, 4.251, 9.788], [7.049, 8.101, 4.372], [3.53, 2.174, 7.6], [9.107, 9.733, 0.669], [6.684, 8.946, 10.123], [4.564, 8.897, 4.744], [10.409, 1.725, 0.895], [3.753, 9.578, 9.525], [4.883, 7.664, 8.402], [3.188, 6.647, 9.808], [9.961, 10.18, 8.434], [6.974, 5.846, 9.765], [8.114, 4.116, 7.121], [8.994, 9.616, 5.345], [7.594, 0.825, 0.742], [6.289, 2.863, 8.781], [9.244, 5.523, 3.639], [8.646, 2.205, 2.832], [3.243, 5.803, 6.834], [9.989, 4.175, 1.47], [4.682, 4.367, 2.603], [9.843, 3.15, 5.133], [1.377, 8.221, 9.827], [2.979, 0.496, 5.552], [9.084, 6.667, 1.198], [10.301, 2.138, 9.005], [2.568, 8.668, 6.929], [1.011, 3.878, 3.399], [0.821, 5.854, 0.022], [1.803, 9.14, 3.919], [5.57, 5.135, 7.864], [2.275, 10.704, 1.774], [1.332, 3.421, 0.06], [5.278, 10.262, 1.328], [4.713, 4.147, 5.47], [4.853, 6.845, 3.213], [0.668, 6.405, 2.424], [9.544, 7.787, 9.483], [10.657, 0.06, 2.922], [1.679, 2.649, 5.628], [0.848, 0.085, 10.132]], "Si": [[1.708, 5.337, 7.099], [4.383, 2.817, 2.272], [0.251, 0.709, 8.75], [5.52, 7.627, 4.464], [1.136, 9.778, 2.603], [9.806, 6.702, 2.662], [2.358, 1.563, 6.573], [8.338, 8.996, 3.994], [4.384, 5.845, 2.052], [0.642, 3.682, 4.956], [5.675, 3.028, 4.821], [4.785, 5.42, 6.475]], "Ti": [[1.079, 4.61, 1.753], [7.042, 9.586, 1.059], [2.969, 9.435, 5.339], [3.703, 9.949, 0.647], [9.16, 0.727, 2.021], [5.737, 9.348, 8.619], [4.88, 5.994, 9.512], [8.24, 2.801, 5.954], [1.656, 1.583, 0.801], [1.856, 7.272, 0.778], [10.551, 6.323, 9.312], [8.455, 4.055, 2.902], [7.465, 4.3, 8.815], [10.389, 9.203, 10.324], [9.896, 3.235, 10.456], [2.733, 3.224, 9.368], [8.67, 10.17, 7.016], [2.918, 8.152, 8.671], [6.519, 1.888, 10.517], [5.302, 1.424, 7.677], [7.305, 6.388, 0.853]]}}, "structure_relaxed_by_dft": {"cubic_cell_side_angstrom": 10.732, "positions_angstrom": {"O": [[5.288, 2.417, 0.968], [7.202, 3.613, 4.455], [5.852, 0.57, 9.353], [8.474, 1.242, 6.939], [6.22, 2.071, 6.075], [2.894, 1.549, 10.229], [0.672, 8.725, 1.376], [0.953, 5.047, 5.689], [5.04, 10.494, 7.218], [0.914, 6.518, 7.815], [9.536, 8.115, 3.425], [2.793, 5.743, 1.611], [1.711, 4.044, 8.083], [3.331, 8.317, 1.222], [1.32, 0.826, 7.545], [7.918, 10.184, 2.941], [2.844, 2.466, 2.014], [9.496, 4.823, 9.285], [5.214, 6.205, 0.688], [7.244, 4.863, 1.831], [5.511, 6.608, 5.708], [5.01, 2.149, 3.655], [8.055, 3.155, 10.37], [6.916, 7.949, 1.786], [7.306, 9.305, 7.627], [4.055, 4.268, 9.788], [7.035, 8.13, 4.381], [3.568, 2.15, 7.589], [9.1, 9.772, 0.661], [6.679, 8.922, 10.175], [4.536, 8.874, 4.745], [10.424, 1.749, 0.901], [3.757, 9.604, 9.541], [4.888, 7.682, 8.42], [3.166, 6.666, 9.815], [9.996, 10.201, 8.453], [6.958, 5.848, 9.777], [8.135, 4.124, 7.125], [8.969, 9.669, 5.358], [7.588, 0.843, 0.76], [6.307, 2.863, 8.776], [9.241, 5.521, 3.65], [8.666, 2.234, 2.82], [3.257, 5.795, 6.842], [9.964, 4.207, 1.447], [4.649, 4.36, 2.585], [9.884, 3.106, 5.168], [1.359, 8.232, 9.798], [3.006, 0.447, 5.558], [9.065, 6.699, 1.218], [10.36, 2.159, 9.025], [2.546, 8.667, 6.937], [1.001, 3.829, 3.368], [0.786, 5.883, 10.73], [1.769, 9.104, 3.906], [5.59, 5.15, 7.867], [2.257, 10.683, 1.764], [1.354, 3.461, 0.102], [5.271, 10.287, 1.373], [4.735, 4.118, 5.481], [4.849, 6.836, 3.201], [0.646, 6.414, 2.424], [9.53, 7.811, 9.481], [10.646, 0.049, 2.913], [1.722, 2.615, 5.608], [0.853, 0.09, 10.166]], "Si": [[1.717, 5.327, 7.081], [4.403, 2.796, 2.272], [0.289, 0.718, 8.768], [5.513, 7.619, 4.456], [1.113, 9.764, 2.591], [9.791, 6.718, 2.683], [2.396, 1.535, 6.571], [8.327, 9.023, 4.009], [4.365, 5.843, 2.037], [0.672, 3.64, 4.941], [5.712, 3.008, 4.829], [4.798, 5.405, 6.471]], "Ti": [[1.04, 4.643, 1.756], [7.025, 9.617, 1.092], [2.935, 9.398, 5.325], [3.707, 9.951, 0.662], [9.168, 0.749, 2.007], [5.761, 9.353, 8.655], [4.874, 6.007, 9.507], [8.271, 2.796, 5.979], [1.656, 1.585, 0.816], [1.851, 7.274, 0.739], [10.54, 6.352, 9.282], [8.434, 4.075, 2.887], [7.469, 4.316, 8.818], [10.383, 9.22, 10.33], [9.902, 3.265, 10.457], [2.72, 3.253, 9.394], [8.693, 10.191, 7.047], [2.926, 8.183, 8.678], [6.526, 1.901, 10.506], [5.332, 1.413, 7.686], [7.293, 6.434, 0.846]]}}, "run_times": ["melt and quench on the learned potential PET-MAD-S 1.6 (with VASP's single points, to correct its pressure), 6 runs (99 to 102 atoms): 3,462 to 10,474 s each on 4 vCPUs (AMD EPYC, Intel Xeon).", "r²SCAN+rVV10 relaxation in VASP, 6 runs (99 to 102 atoms): 410 to 3,912 s each on 16 vCPUs (AMD EPYC, Intel Xeon).", "r²SCAN response to a field in VASP, 4 runs (99 to 102 atoms): 877 to 2,143 s each on 16 vCPUs (AMD EPYC, Intel Xeon).", "r²SCAN+rVV10 force constants in VASP, 4 runs (99 to 102 atoms): 906 to 2,073 s each on 16 vCPUs (AMD EPYC).", "r²SCAN+rVV10 elastic constants in VASP, 6 runs (99 to 102 atoms): 883 to 2,873 s each on 16 vCPUs (AMD EPYC, Intel Xeon).", "HSE06 levels in VASP, 4 runs (99 to 102 atoms): 209 to 266 s each on 16 vCPUs (AMD EPYC, Intel Xeon).", "r²SCAN optical spectrum in VASP, 4 runs (99 to 102 atoms): 674 to 1,056 s each on 16 vCPUs (AMD EPYC)."]}